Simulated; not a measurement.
{"formula": "Zr2FeP2", "space_group": "C2/m", "property": "electric field gradients and quadrupole couplings", "method": {"name": "r²SCAN", "program": "dft", "known_error": "In our tests on 74 crystals, none a known magnet or with a U, 83 quadrupole couplings lay typically 10% from the measured ones, but small ones can be far off, and in four salts with nearly degenerate d orbitals Fe's Mössbauer splittings were mostly 1.6 to 3 times too large."}, "notes": ["The gradients are for atoms at rest. Vzz is the tensor's principal value of largest size. A coupling is the size of eQVzz/h, for the isotope's tabulated quadrupole moment Q (Stone, IAEA, INDC(NDS)-0833, 2021). A site's number counts its element's sites in the structure's order.", "The gradients are those of the magnetic state, whose order, uneven filling of the orbitals or slight distortion can give a site a gradient or an asymmetry that the structure's symmetry forbids. Where it makes a site's atoms differ, the largest is given. An NQR line leaves out the hyperfine field of that order, which would split it.", "The remaining notes are on the crystal's structure and ground state.", "r²SCAN puts the magnetic metals Cr, Fe and Co too low in energy beside many of their compounds, so one that has been made can seem unstable, most of all where that element is among its competing phases.", "r²SCAN can give a metal moments that are too large, or that the real one lacks, and can choose the wrong order."], "caution": "Some of these results are doubtful; see the notes after them.", "structure": {"cell": {"a": 6.683, "b": 3.889, "c": 12.445, "beta": 90.12}, "sites": [["Zr", "4i", 0.3321, 0, 0.3857], ["Zr", "4i", 0.3344, 0, 0.115], ["Fe", "4i", 0.0043, 0, 0.2277], ["P", "2a", 0, 0, 0], ["P", "2c", 0, 0, 0.5], ["P", "4i", 0.3325, 0, 0.7476]], "relaxed_in": "r²SCAN", "starting_structure": "a guess, made by putting other elements into another crystal's structure, and relaxing or resizing it with learned potentials"}, "values": {"sites": {"Zr1": {"Vzz_1e21_V_per_m2": -1.5, "asymmetry": 0.35, "Vzz_axis": "at 66° to its shortest bond (to P)", "isotope": "91Zr", "quadrupole_coupling_size_MHz": 6.4, "highest_NQR_line_MHz": 1.88}, "Zr2": {"Vzz_1e21_V_per_m2": -1.42, "asymmetry": 0.43, "Vzz_axis": "along c", "isotope": "91Zr", "quadrupole_coupling_size_MHz": 6.03, "highest_NQR_line_MHz": 1.75}, "Fe": {"Vzz_1e21_V_per_m2": 9.03, "asymmetry": 0.1}, "P1": {"Vzz_1e21_V_per_m2": 6.73, "asymmetry": 0.0}, "P2": {"Vzz_1e21_V_per_m2": 1.54, "asymmetry": 0.25}, "P3": {"Vzz_1e21_V_per_m2": 0.82, "asymmetry": 0.38}}}, "ground_state": {"method": "r²SCAN", "program": "dft", "energy_above_hull_meV_per_atom": 79, "magnetic_order": "antiferromagnetic"}, "notes_on_the_results": {"notes": ["At Fe, P1, P2 and P3, a coarser mesh of k-points may change the gradient by up to a quarter, or by 0.04 × 10²¹ V/m² where it is small.", "The remaining notes are on the crystal's structure and ground state.", "The crystal's relaxation began in space group P6_3/mmc with 10 atoms in the primitive cell, and didn't keep that symmetry.", "Against the structure on which the magnetic orders were first compared, the lowest one's relaxation shifts atoms by up to 0.28 Å."]}, "run_times": {"this_property": ["r²SCAN single point with electric field gradients, 2 runs (20 atoms, spin-polarised): 39 s (320 k-points) and 86 s (640 k-points) on 16 vCPUs (AMD EPYC)."]}}